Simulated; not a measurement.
{"formula": "KHgUCl6", "space_group": "P-31c", "property": "magnetic ordering temperature, exchange couplings and magnons", "method": {"name": "r²SCAN+rVV10 fit to collinear orders' energies, with a classical Monte Carlo", "program": "The DFT code and UppASD 6.0.2", "known_error": "Our tests had too few crystals with such spins to give its error."}, "notes": ["These values belong to the calculated collinear order, which may well not be the real one, and another order would have others.", "The couplings are from the energies of collinear orders, with the relaxed crystal held. 9 runs were made, in cells of up to 36 atoms. The k-meshes have 16 to 48 points.", "The Curie–Weiss temperature is much rougher than an ordering temperature, and can have the wrong sign where couplings compete.", "With the same couplings, quantum spins S would have mean-field and Curie–Weiss temperatures (S + 1)/S times as large as these classical ones.", "The remaining notes are on the crystal's structure and ground state.", "A partly filled 5f shell has several states in r²SCAN, and a calculation can end in one that is up to 0.1 eV per atom above the lowest, with another gap and another ranking of the magnetic orders. In our tests against measurement, r²SCAN bound uranium's fluorides and chlorides too strongly, by 0.06 to 0.24 eV per atom, and most at its highest valences.", "The ground state's moments on uranium are the spins alone, without the orbital moments that spin–orbit coupling brings. The real moments on uranium, and their order, may be quite different, or they may vanish.", "r²SCAN puts the filled 5f levels of uranium too high and the empty ones too low, so the real gap may be much wider than r²SCAN's, as it was by 1.5 to 2 eV in our tests of three dioxides.", "With spin–orbit coupling a gap in r²SCAN+rVV10 is usually too narrow, so it needn't be nearer the real one than the gap without.", "r²SCAN+rVV10 can choose the wrong magnetic order, or give one to a crystal that really has none."], "caution": "Some of these results are doubtful; see the notes after them.", "values": {"neel_temperature_K": null}, "structure": {"cell": {"a": 7.829, "c": 11.719}, "sites": [["K", "2c", "1/3", "2/3", 0.25], ["Hg", "2b", 0, 0, 0], ["U", "2d", "2/3", "1/3", 0.25], ["Cl", "12i", 0.0623, 0.4055, 0.6263]], "relaxed_in": "r²SCAN+rVV10", "starting_structure": "a calculated one from the Alexandria database"}, "ground_state": {"method": "r²SCAN+rVV10", "program": "dft", "energy_above_hull_meV_per_atom": 122, "magnetic_order": "antiferromagnetic"}, "notes_on_the_results": {"notes": ["The fit is too poor for any of the figures below to be given as a value. Such a misfit comes from couplings of more than two spins, from orbitals that are filled differently in different orders, or from longer couplings than could be fitted.", "They are fitted to E = −Σ J e·e over pairs of unit vectors, so a positive J favours parallel spins. There are 2 couplings, out to 7.8 Å, which take in those of longer bonds. Of the couplings, 1 is too small to tell from none, and taken as none. The fit misses the energies by 0.49 meV per spin, where those energies span 2.2 meV per spin. The spins are U 1.0 μB, by the orders' net moments. Spin–orbit coupling is left out, and the functional describes the f moments of U badly, so what follows may be far from the truth.", "The chief couplings in meV, each with the first atom's number of such neighbours and how their spins lie: U–U −0.32 (6 at 7.83 Å, 67% opposed).", "All of one atom's couplings add up to: U +0.63 meV. In such a sum each counts as positive where it favours this order. In the model, parallel spins lie 1.3 meV per spin above this order, with the structure held.", "Cooled in UppASD, the model ends in a spiral or canted state, 0.16 meV per spin below this order. That gain is 33.3% of the cooled state's energy. In that state the U–U pairs at 7.83 Å that are parallel in this order have a mean cosine of −0.50, and the U–U pairs at 7.83 Å that are opposed in this order have a mean cosine of −0.50. The gain is under twice what the fit misses its own energies by, so it doesn't show which state is really lower.", "In a classical Monte Carlo (UppASD) the cooled state orders at 1.1 K, against 3.7 K in mean field. That state isn't the collinear order that was calculated. In one direction its order has next to no stiffness, since its layers or chains are hardly coupled or since couplings cancel, and a lone layer or chain of such spins never quite orders. So the Monte Carlo's figure is only an estimate: the temperature at which the order spreads across the finite sample that was simulated, or across one of its layers. Whether and where the real crystal orders would depend on its anisotropy and on quantum fluctuations, which are left out. The Curie–Weiss temperature is −7.3 K for these classical spins.", "The remaining notes are on the crystal's structure and ground state.", "The crystal's relaxation moved far from the starting structure.", "The crystal's strongest bonds, judged by their lengths, formed layers before its relaxation, and now form a three-dimensional network.", "The spins lie 7.4 Å or more apart and hardly couple, so they would be paramagnetic at all but the lowest temperatures.", "The ground state's band edges weren't searched for again with spin–orbit coupling, so its gap with that may be too wide."]}, "run_times": {"this_property": ["r²SCAN+rVV10 single point, 9 runs (spin-polarised): from 17 s (18 atoms, 48 k-points) to 59 s (36 atoms, 16 k-points) on 16 vCPUs (Intel Xeon), summing to 6.3 min.", "UppASD, classical Heisenberg Monte Carlo temperature scan with the model's ground state (4 spins and 12 couplings per cell, supercells of some thousands of spins): 60 s on 16 vCPUs (Intel Xeon).", "Together these used 2.0 vCPU-hours."]}}